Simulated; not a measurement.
{"formula": "LaVO3", "space_group": "P2_1/c", "property": "surface energy and band edges", "of": {"face": "(0 1 0)", "termination": "2 O, with La at 1.04 Å beneath it as cut"}, "method": {"name": "r²SCAN+U (U = 1 eV on V) on a slab", "program": "dft"}, "notes": ["The cut breaks 18.1 La–O (2.56 to 3.02 Å) and 9.1 V–O (1.99 to 2.01 Å) bonds per nm², for the two new faces together.", "In the slab, the orbitals that have a U started from the crystal's own filling. The free atoms were slightly shaken. The outer ions' other fillings weren't searched, and one may lie lower.", "The slab is bare and stoichiometric. A learned potential (PET-OMat) chose its cut and starting positions, from which r²SCAN+U relaxed it.", "The remaining notes are on the crystal's structure and ground state.", "In our tests on oxides, the gap in r²SCAN with a U missed measured ones by 0.5 eV on average, and was about as often too wide as too narrow.", "r²SCAN+U can choose the wrong magnetic order, or give one to a crystal that really has none.", "With a U, an order of the d orbitals can distort a crystal far more than it really does."], "caution": "Some of these results are doubtful; see the notes after them.", "structure": {"cell": {"a": 5.558, "b": 5.501, "c": 9.679, "beta": 124.84}, "sites": [["La", "4e", 0.2464, 0.0289, 0.7505], ["V", "2a", 0, 0, 0], ["V", "2d", 0.5, 0, 0.5], ["O", "4e", 0.1756, 0.2186, 0.4593], ["O", "4e", 0.2363, 0.7179, 0.4581], ["O", "4e", 0.3293, 0.0133, 0.2534]], "relaxed_in": "r²SCAN+U (U = 1 eV on V)", "starting_structure": "a measured one from the Crystallography Open Database", "slab": {"atoms": 40, "thickness_A": 11.0, "surface_cell": {"a": 5.56, "b": 7.94, "gamma": 89.8}}}, "values": {"surface_energy_J_per_m2": null, "ionisation_energy_eV": null, "electron_affinity_eV": null}, "ground_state": {"method": "r²SCAN+U", "program": "dft", "energy_above_hull_meV_per_atom": 0, "magnetic_order": "antiferromagnetic"}, "notes_on_the_results": {"notes": ["The slab, or the cell that it's set against, may not have kept the crystal's state of spins and orbitals. So its figures are unreliable, and none is given as a value.", "The remaining notes are on the crystal's structure and ground state.", "The crystal's structure is within 0.1 Å of space group Pnma.", "The crystal's relaxation began in space group Pnma with 20 atoms in the primitive cell, and didn't keep that symmetry.", "The lowest calculated mixture of competing phases rests on the fitted energy of V, with which that metal's compounds are usually off by 0.1 eV for each of its atoms, and seldom by over 0.3. Alloys and other metal-rich compounds of V are left out in r²SCAN+U, and one of them might lower the mixture."], "on_the_method": {"known_error": "None applies, since it gives no value."}}, "run_times": {"this_property": ["The learned potential PET-OMat, first guess at the structure, which DFT may not use (20 atoms): 9 s on 4 vCPUs (Intel Xeon).", "The learned potential PET-OMat, screening and relaxations of candidate slabs, 4 runs (at most 96 atoms): from 54 s (1 face) to 2.9 min (14 faces) on 16 vCPUs, summing to 6.5 min.", "r²SCAN+U relaxation in a fixed cell, 5 runs (spin-polarised): from 3.0 min (20 atoms, 60 k-points, 7 steps) to 2.1 h (80 atoms, 6 k-points, cell with vacuum, 11 steps) on 16 vCPUs, summing to 2.7 h.", "r²SCAN+U relaxation in a fixed cell (40 atoms, 9 k-points, spin-polarised, cell with vacuum, 12 steps): 36 min on 32 vCPUs (AMD EPYC).", "r²SCAN+U single point, 8 runs (spin-polarised): from 20 s (20 atoms, 60 k-points) to 12 min (60 atoms, 16 k-points, cell with vacuum) on 16 vCPUs, summing to 29 min.", "r²SCAN+U single point, 2 runs (spin-polarised): 1.9 min (20 atoms, 900 k-points) and 1.9 h (60 atoms, 100 k-points, cell with vacuum) on 32 vCPUs.", "r²SCAN+U single point, with its SCF unconverged (60 atoms, 100 k-points, spin-polarised, cell with vacuum): 2.0 h on 32 vCPUs (Intel Xeon).", "r²SCAN+U single point, out of memory (60 atoms, 100 k-points, spin-polarised, cell with vacuum): 8 s on 32 vCPUs (AMD EPYC).", "r²SCAN+U relaxation in a fixed cell, with its SCF unconverged (40 atoms, 9 k-points, spin-polarised, cell with vacuum): 5.2 min on 16 vCPUs (AMD EPYC).", "r²SCAN+U single point with band energies (20 atoms, 32 k-points, bands at 1 k-point, spin-polarised): 15 s on 16 vCPUs (AMD EPYC).", "HSE06 single point with band energies (20 atoms, 32 k-points, bands at 2 k-points, spin-polarised): 12 min on 16 vCPUs (Intel Xeon).", "Together these used 201 vCPU-hours.", "These runs were for 4 cuts of its faces together."]}}